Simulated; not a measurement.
{"formula": "Ag5SeF4", "space_group": "I4/m", "property": "Bader charges", "method": {"name": "r²SCAN, with Bader's analysis of the density", "program": "our DFT code", "known_error": "In our tests on over 100 crystals, our DFT code's and VASP's mean charges of an element differed by 0.01 e in the median, and by about 0.3 e at most, in perchlorates, where our DFT code's match a calculation with all the electrons."}, "notes": ["Sites are numbered by element in the order of the structure's list, and are given only where an element's atoms differ by 0.05 e or more.", "A Bader charge is not an oxidation state: in a salt it's usually smaller, and in an alloy it also counts how the atoms share the space.", "Our own script averages the atoms' charges, and gives any maximum of the density on a bond between two like atoms of a non-metal or metalloid to those atoms.", "Electrons between the atoms, as in an electride, count as an atom's unless the density has a maximum there."], "structure": {"cell": {"a": 7.904, "c": 5.046}, "sites": [["Ag", "2a", 0, 0, 0], ["Ag", "8h", 0.1956, 0.3802, 0], ["Se", "2b", 0, 0, 0.5], ["F", "8h", 0.0849, 0.6784, 0]], "relaxed_in": "r²SCAN", "starting_structure": "a calculated one from the Alexandria database"}, "values": {"mean_charges_e": {"Ag": 0.69, "Se": -0.43, "F": -0.76}, "charges_of_unlike_sites_e": {"Ag1": 0.56, "Ag2": 0.72}, "mean_basin_volumes_Å3": {"Ag": 17.7, "Se": 21.4, "F": 12.0}}, "ground_state": {"method": "r²SCAN", "program": "our DFT code", "energy_above_hull_meV_per_atom": 17, "magnetic_order": "none"}, "run_times": {"this_property": ["Our DFT code, r²SCAN single point with Bader charges (10 atoms, 640 k-points): 27 s on 4 vCPUs (AMD EPYC)."]}}